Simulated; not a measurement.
{"formula": "BaScNi4P4", "space_group": "P4/mmm", "property": "plasma frequency and Fermi velocity", "method": {"name": "r²SCAN", "program": "The DFT code and BoltzTraP2 26.3.1", "known_error": "In our tests on 28 metals, its plasma frequencies missed the measured ones by 13% in the median and were mostly too high, most of all in the magnets Fe and FeSn, at 1.7 and 2.6 times the measured."}, "notes": ["BoltzTraP2 interpolated the bands from 315 irreducible k-points. The sums over the Fermi surface are at 300 K, without spin–orbit coupling. The plasma frequency is Drude's, unscreened. All electrons are taken to have one mean free path λ, which isn't calculated. Correlations that make electrons heavier are left out."], "values": {"plasma_frequency_eV": 3.88, "rms_fermi_velocity_1e5_m_per_s": 3.99, "resistivity_times_mean_free_path_1e-16_ohm_m2": 13.8, "lowest_plasma_frequency_eV": 2.86, "highest_plasma_frequency_eV": 4.29, "resistivity_times_mean_free_path_along_best_axis_1e-16_ohm_m2": 11.4, "resistivity_times_mean_free_path_along_worst_axis_1e-16_ohm_m2": 24.0}, "structure": {"cell": {"a": 3.801, "c": 10.766}, "sites": [["Ba", "1a", 0, 0, 0], ["Sc", "1d", 0.5, 0.5, 0.5], ["Ni", "4i", 0, 0.5, 0.2909], ["P", "2g", 0, 0, 0.3968], ["P", "2h", 0.5, 0.5, 0.1805]], "relaxed_in": "r²SCAN", "starting_structure": "a calculated one, made by putting other elements into a structure from the Materials Project or the Crystallography Open Database and relaxing it with the learned potential PET-OMat"}, "ground_state": {"method": "r²SCAN", "program": "dft", "energy_above_hull_meV_per_atom": 27, "magnetic_order": "none"}, "notes_on_the_results": {"notes": ["The plasma frequency is 4.29 eV in the ab plane and 2.86 along c, with a root mean square of 3.88. On their own k-mesh, these sums have 0.56 states per eV and atom at the Fermi level.", "The resistivity times λ is 11.4 × 10⁻¹⁶ Ω m² in the ab plane and 24.0 along c, with a harmonic mean of 13.8."]}, "run_times": {"this_property": ["r²SCAN single point with band energies (10 atoms, 300 k-points, bands at 56 k-points): 19 s on 4 vCPUs (AMD EPYC).", "r²SCAN single point with band energies, 4 runs (10 atoms, 300 k-points): from 7 s (bands at 140 k-points) to 14 s (bands at 320 k-points) on 16 vCPUs (AMD EPYC), summing to 42 s.", "BoltzTraP2, band interpolation and Boltzmann transport, 3 runs (10 atoms, 6 bands): from 5 s (56 irreducible k-points) to 6 s (315 irreducible k-points) on 4 vCPUs (Intel Xeon), summing to 17 s.", "Together these used 14 vCPU-minutes."]}}